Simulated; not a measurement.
{"formula": "Ba2OBr2", "space_group": "Ibam", "property": "Bader charges", "method": {"name": "r²SCAN+rVV10, with Bader's analysis of the density", "program": "our DFT code", "known_error": "In our tests on over 100 crystals, our DFT code's and VASP's mean charges of an element differed by 0.01 e in the median, and by about 0.3 e at most, in perchlorates, where our DFT code's match a calculation with all the electrons."}, "notes": ["A Bader charge is not an oxidation state: in a salt it's usually smaller, and in an alloy it also counts how the atoms share the space.", "Our own script averages the atoms' charges, and gives any maximum of the density on a bond between two like atoms of a non-metal or metalloid to those atoms.", "The remaining notes are on the crystal's structure and ground state.", "The gap in r²SCAN+rVV10 is typically 20 to 30% too narrow, by our tests."], "structure": {"cell": {"a": 7.181, "b": 13.111, "c": 6.575}, "sites": [["Ba", "8j", 0.187, 0.099, 0], ["O", "4a", 0, 0, 0.25], ["Br", "8j", 0.1551, 0.3527, 0]], "relaxed_in": "r²SCAN+rVV10", "starting_structure": "a calculated one from the Materials Project"}, "values": {"mean_charges_e": {"Ba": 1.52, "O": -1.42, "Br": -0.82}, "mean_basin_volumes_Å3": {"Ba": 27.8, "O": 16.1, "Br": 41.5}}, "ground_state": {"method": "r²SCAN+rVV10", "program": "our DFT code", "energy_above_hull_meV_per_atom": 0, "magnetic_order": "none"}, "run_times": {"this_property": ["Our DFT code, r²SCAN+rVV10 single point with Bader charges (10 atoms, 128 k-points): 22 s on 4 vCPUs (AMD EPYC)."]}}